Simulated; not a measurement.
{"formula": "ZrIr4Zn2Sn", "space_group": "P4/mmm", "property": "electric field gradients and quadrupole couplings", "method": {"name": "r²SCAN", "program": "dft", "known_error": "These runs use's own PAW data, which differ from the ground state's."}, "notes": ["The gradients are for atoms at rest. Vzz is the tensor's principal value of largest size. A coupling is the size of eQVzz/h, for the isotope's tabulated quadrupole moment Q (Stone, IAEA, INDC(NDS)-0833, 2021). A site's number counts its element's sites in the structure's order.", "Spin–orbit coupling is left out, which can move the gradients at and beside Ir and Sn. In our tests it moved some heavy elements' by next to nothing, and Bi's in Bi₂Se₃ by over half."], "caution": "Some of these results are doubtful; see the notes after them.", "structure": {"cell": {"a": 4.241, "c": 6.864}, "sites": [["Zr", "1a", 0, 0, 0], ["Ir", "4i", 0, 0.5, 0.2558], ["Zn", "1b", 0, 0, 0.5], ["Zn", "1c", 0.5, 0.5, 0], ["Sn", "1d", 0.5, 0.5, 0.5]], "relaxed_in": "r²SCAN", "starting_structure": "a calculated one from the Open Quantum Materials Database"}, "values": {"sites": {"Zr": {"Vzz_1e21_V_per_m2": -2.11, "asymmetry": 0.0, "isotope": "91Zr", "quadrupole_coupling_size_MHz": 9.0, "highest_NQR_line_MHz": 2.7}, "Ir": {"Vzz_1e21_V_per_m2": 15.2, "asymmetry": 0.11, "Vzz_axis": "along c", "isotope": "191Ir", "quadrupole_coupling_size_MHz": 300, "highest_NQR_line_MHz": 150}, "Zn1": {"Vzz_1e21_V_per_m2": -2.74, "asymmetry": 0.0, "isotope": "67Zn", "quadrupole_coupling_size_MHz": 8.1, "highest_NQR_line_MHz": 2.43}, "Zn2": {"Vzz_1e21_V_per_m2": 0.94, "asymmetry": 0.0, "isotope": "67Zn", "quadrupole_coupling_size_MHz": 2.77, "highest_NQR_line_MHz": 0.831}, "Sn": {"Vzz_1e21_V_per_m2": -2.35, "asymmetry": 0.0}}}, "ground_state": {"method": "r²SCAN", "program": "dft", "energy_above_hull_meV_per_atom": 61, "magnetic_order": "none"}, "notes_on_the_results": {"notes": ["By Löwdin's projections in the DFT code, Ir's d orbitals hold 8.28 electrons, and dxy + dx²−y² − (dxz + dyz)/2 − dz² is −0.08, with z along the axis of Vzz. These counts move charge from anions to cations, so they compare only between sites with like neighbours, and to about 0.03 electron. A positive imbalance makes Vzz more positive, but uneven p orbitals, which aren't counted, often outweigh it.", "The gradient at Ir is less sure than the known error says.", "At Zr, Zn1, Zn2 and Sn, a coarser mesh of k-points may change the gradient by up to a quarter, or by 0.04 × 10²¹ V/m² where it is small."]}, "run_times": {"this_property": ["r²SCAN single point with electric field gradients (8 atoms, 3,136 k-points): 71 s on 4 vCPUs (Intel Xeon).", "r²SCAN single point with electric field gradients on a coarser k-mesh as a check (8 atoms, 1,452 k-points): 35 s on 4 vCPUs (Intel Xeon).", "r²SCAN single point (8 atoms, 720 k-points): 25 s on 4 vCPUs (AMD EPYC).", "Together these used 8.7 vCPU-minutes."]}}